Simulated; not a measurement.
{"series": "Core levels after a step on several surfaces: first SiH₂Cl₂ dissociates at its bond to Cl; and in this step the fragment gives Cl to the face", "what_changes": "the surface", "about": "These values are gathered from the members' own records, and the series may have further members that aren't given here. A pair of members is compared in the methods that have both. The methods disagree on it if two put it in opposite orders, each by more than any stated margin, and it's otherwise too close to tell if one is within that margin. Signs are counted likewise. A percentage is null where the mean size is within the margin. Agreement between methods doesn't show that they're right.", "quantities": [{"quantity": "Si 2p3/2 binding energy from the Fermi level, in eV", "methods_and_checks": ["Plane-wave PAW DFT in VASP 6.6.1, as the difference of total energies with and without a core hole, corrected on a surface for the hole's periodic images. Each functional takes the same structure, which r²SCAN+rVV10 in our DFT code relaxed, mostly from a learned potential's proposal. Each element's binding energies are tied to one measured line, so the functionals' agreement on their size shows little, and it's their changes between members that test them. The runs have a frozen core, and on our test molecules r²SCAN's 2p shifts of Al, Si, P and S were on average 6 to 7% larger than all-electron PySCF's, by up to 0.6 eV, and some metals' were off by as large a share or more. A small shift whose initial- and final-state parts nearly cancel can be off by a larger one. A member with unlike atoms of an element gives the sort that its note names. Unless the quantity names an element, that atom can be of another element from one member to the next, as the one that binds comes first. Outside metals each face has its own zero, its vacuum level, so a change of binding energy between faces includes that of their potentials, and spectra wouldn't show it as it stands. Members can differ in their site and coverage, and their own records have the known errors."], "members": [{"member": "bare Al(111)", "note": "2p3/2 of Si in SiH2, bonded to 2 H, and to 3 Al of the surface; its sort is unchecked against measurements", "r²SCAN": 99.23, "RPBE": 99.32, "PBEsol": 99.41}, {"member": "bare Co(0001)", "note": "2p3/2 of Si in SiH2, bonded to 2 H, and to 3 Co of the surface; its sort is unchecked against measurements", "r²SCAN": 99.14, "RPBE": 99.26, "PBEsol": 99.35}, {"member": "bare Cu(111)", "note": "2p3/2 of Si in SiH2, bonded to 2 H, and to 3 Cu of the surface; its sort is unchecked against measurements", "r²SCAN": 99.07, "RPBE": 99.16, "PBEsol": 99.26}, {"member": "bare Ir(111)", "note": "2p3/2 of Si in SiH, bonded to H, and to 3 Ir of the surface; its own record has a doubt; its sort is unchecked against measurements", "r²SCAN": 99.5, "RPBE": 99.55, "PBEsol": 99.63}, {"member": "bare Mo(110)", "note": "2p3/2 of Si in SiH2, bonded to 2 H, and to 4 Mo of the surface; its sort is unchecked against measurements", "r²SCAN": 99.11, "RPBE": 99.2, "PBEsol": 99.29}, {"member": "bare Pt(111)", "note": "2p3/2 of Si in SiH2, bonded to 2 H, and to 2 Pt of the surface; its own record has a doubt; its sort is unchecked against measurements", "r²SCAN": 99.32, "RPBE": 99.38, "PBEsol": 99.41}, {"member": "bare Ru(0001)", "note": "2p3/2 of Si, bonded to 3 Ru of the surface; its own record has a doubt; its sort is unchecked against measurements", "r²SCAN": 98.37, "RPBE": 98.47, "PBEsol": 98.65}, {"member": "bare Ta(110)", "note": "2p3/2 of Si in SiH2, bonded to 2 H, and to 3 Ta of the surface; its sort is unchecked against measurements", "r²SCAN": 98.81, "RPBE": 98.93, "PBEsol": 99.02}], "agreement": {"margin": 0.1, "all methods": {"on_each_member's_sign": {"agree": 8, "disagree": 0}, "on_each_pair's_order": {"agree": 22, "disagree": 0, "too_close_to_tell": 6}}, "RPBE against r²SCAN": {"on_each_member's_sign": {"agree": 8, "disagree": 0}, "on_each_pair's_order": {"agree": 23, "disagree": 0, "too_close_to_tell": 5}, "mean_difference": 0.09, "mean_absolute_difference_as_percent_of_the_mean_size": 0.1, "mean_absolute_difference_in_changes_between_members_as_percent_of_their_mean_size": 7.5}, "PBEsol against r²SCAN": {"on_each_member's_sign": {"agree": 8, "disagree": 0}, "on_each_pair's_order": {"agree": 22, "disagree": 0, "too_close_to_tell": 6}, "mean_difference": 0.184, "mean_absolute_difference_as_percent_of_the_mean_size": 0.2, "mean_absolute_difference_in_changes_between_members_as_percent_of_their_mean_size": 16.7}}}, {"quantity": "Cl 2p3/2 binding energy from the Fermi level, in eV", "methods_and_checks": ["Plane-wave PAW DFT in VASP 6.6.1, as the difference of total energies with and without a core hole, corrected on a surface for the hole's periodic images. Each functional takes the same structure, which r²SCAN+rVV10 in our DFT code relaxed, mostly from a learned potential's proposal. Each element's binding energies are tied to one measured line, so the functionals' agreement on their size shows little, and it's their changes between members that test them. The runs have a frozen core, and on our test molecules r²SCAN's 2p shifts of Al, Si, P and S were on average 6 to 7% larger than all-electron PySCF's, by up to 0.6 eV, and some metals' were off by as large a share or more. A small shift whose initial- and final-state parts nearly cancel can be off by a larger one. A member with unlike atoms of an element gives the sort that its note names. Unless the quantity names an element, that atom can be of another element from one member to the next, as the one that binds comes first. Outside metals each face has its own zero, its vacuum level, so a change of binding energy between faces includes that of their potentials, and spectra wouldn't show it as it stands. Members can differ in their site and coverage, and their own records have the known errors."], "members": [{"member": "bare Al(111)", "note": "2p3/2 of Cl, bonded to Al of the surface; its sort is unchecked against measurements", "r²SCAN": 198.08, "RPBE": 198.11, "PBEsol": 198.17}, {"member": "bare Co(0001)", "note": "2p3/2 of Cl, bonded to 3 Co of the surface; its sort is unchecked against measurements", "r²SCAN": 198.64, "RPBE": 198.65, "PBEsol": 198.67}, {"member": "bare Cu(111)", "note": "2p3/2 of Cl, bonded to 3 Cu of the surface; its sort is unchecked against measurements", "r²SCAN": 198.24, "RPBE": 198.31, "PBEsol": 198.32}, {"member": "bare Ir(111)", "note": "2p3/2 of Cl, bonded to 3 Ir of the surface; its own record has a doubt; its sort is unchecked against measurements", "r²SCAN": 198.64, "RPBE": 198.73, "PBEsol": 198.78}, {"member": "bare Mo(110)", "note": "2p3/2 of Cl, bonded to 3 Mo of the surface; its sort is unchecked against measurements", "r²SCAN": 199.36, "RPBE": 199.39, "PBEsol": 199.42}, {"member": "bare Pt(111)", "note": "2p3/2 of Cl, bonded to 3 Pt of the surface; its own record has a doubt; its sort is unchecked against measurements", "r²SCAN": 198.24, "RPBE": 198.34, "PBEsol": 198.4}, {"member": "bare Ru(0001)", "note": "2p3/2 of Cl, bonded to 3 Ru of the surface; its own record has a doubt; its sort is unchecked against measurements", "r²SCAN": 198.73, "RPBE": 198.81, "PBEsol": 198.88}, {"member": "bare Ta(110)", "note": "2p3/2 of Cl, bonded to 3 Ta of the surface; its sort is unchecked against measurements", "r²SCAN": 199.72, "RPBE": 199.73, "PBEsol": 199.75}], "agreement": {"margin": 0.1, "all methods": {"on_each_member's_sign": {"agree": 8, "disagree": 0}, "on_each_pair's_order": {"agree": 24, "disagree": 0, "too_close_to_tell": 4}}, "RPBE against r²SCAN": {"on_each_member's_sign": {"agree": 8, "disagree": 0}, "on_each_pair's_order": {"agree": 24, "disagree": 0, "too_close_to_tell": 4}, "mean_difference": 0.0525, "mean_absolute_difference_as_percent_of_the_mean_size": 0.0, "mean_absolute_difference_in_changes_between_members_as_percent_of_their_mean_size": 6.6}, "PBEsol against r²SCAN": {"on_each_member's_sign": {"agree": 8, "disagree": 0}, "on_each_pair's_order": {"agree": 24, "disagree": 0, "too_close_to_tell": 4}, "mean_difference": 0.0925, "mean_absolute_difference_as_percent_of_the_mean_size": 0.0, "mean_absolute_difference_in_changes_between_members_as_percent_of_their_mean_size": 9.5}}}, {"quantity": "shift from the substrate's own line, of a surface atom that the species has changed, in eV", "methods_and_checks": ["Plane-wave PAW DFT in VASP 6.6.1, as the difference of total energies with and without a core hole, corrected on a surface for the hole's periodic images. Each functional takes the same structure, which r²SCAN+rVV10 in our DFT code relaxed, mostly from a learned potential's proposal. Each element's binding energies are tied to one measured line, so the functionals' agreement on their size shows little, and it's their changes between members that test them. The runs have a frozen core, and on our test molecules r²SCAN's 2p shifts of Al, Si, P and S were on average 6 to 7% larger than all-electron PySCF's, by up to 0.6 eV, and some metals' were off by as large a share or more. A small shift whose initial- and final-state parts nearly cancel can be off by a larger one. A member with unlike atoms of an element gives the sort that its note names. Unless the quantity names an element, that atom can be of another element from one member to the next, as the one that binds comes first. Outside metals each face has its own zero, its vacuum level, so a change of binding energy between faces includes that of their potentials, and spectra wouldn't show it as it stands. Members can differ in their site and coverage, and their own records have the known errors."], "members": [{"member": "bare Al(111)", "note": "2p3/2 of surface Al bonded to 6 Al, and to Cl of the species; its sort is unchecked against measurements", "r²SCAN": 0.33, "RPBE": 0.36, "PBEsol": 0.35}, {"member": "bare Co(0001)", "note": "2p3/2 of surface Co bonded to H and 9 Co, and to Si of the species; its own record has a doubt; its sort is unchecked against measurements", "r²SCAN": -0.02, "RPBE": 0.0, "PBEsol": -0.02}, {"member": "bare Cu(111)", "note": "2p3/2 of surface Cu bonded to 9 Cu, and to Si of the species; its sort is unchecked against measurements", "r²SCAN": 0.18, "RPBE": 0.18, "PBEsol": 0.18}, {"member": "bare Ir(111)", "note": "4f7/2 of surface Ir bonded to 9 Ir, and to Si of the species; its own record has a doubt; its sort is unchecked against measurements", "r²SCAN": -0.44, "RPBE": -0.43, "PBEsol": -0.44}, {"member": "bare Mo(110)", "note": "3d5/2 of surface Mo bonded to H and 10 Mo, and to Si of the species; its sort is unchecked against measurements", "r²SCAN": -0.27, "RPBE": -0.27, "PBEsol": -0.28}, {"member": "bare Pt(111)", "note": "4f7/2 of surface Pt bonded to 9 Pt, and to Si of the species; its own record has a doubt; its sort is unchecked against measurements", "r²SCAN": 0.34, "RPBE": 0.28, "PBEsol": 0.24}, {"member": "bare Ru(0001)", "note": "3d5/2 of surface Ru bonded to 9 Ru, and to Si of the species; its own record has a doubt; its sort is unchecked against measurements", "r²SCAN": -0.37, "RPBE": -0.37, "PBEsol": -0.37}, {"member": "bare Ta(110)", "note": "4f7/2 of surface Ta bonded to 10 Ta, and to Cl and Si of the species; its sort is unchecked against measurements", "r²SCAN": 0.51, "RPBE": 0.47, "PBEsol": 0.47}], "agreement": {"margin": 0.1, "all methods": {"on_each_member's_sign": {"agree": 7, "disagree": 0, "too_close_to_tell": 1}, "on_each_pair's_order": {"agree": 24, "disagree": 0, "too_close_to_tell": 4}}, "RPBE against r²SCAN": {"on_each_member's_sign": {"agree": 7, "disagree": 0, "too_close_to_tell": 1}, "on_each_pair's_order": {"agree": 24, "disagree": 0, "too_close_to_tell": 4}, "mean_difference": -0.005, "mean_absolute_difference_as_percent_of_the_mean_size": 6.5, "mean_absolute_difference_in_changes_between_members_as_percent_of_their_mean_size": 7.9}, "PBEsol against r²SCAN": {"on_each_member's_sign": {"agree": 7, "disagree": 0, "too_close_to_tell": 1}, "on_each_pair's_order": {"agree": 24, "disagree": 0, "too_close_to_tell": 4}, "mean_difference": -0.0163, "mean_absolute_difference_as_percent_of_the_mean_size": 6.9, "mean_absolute_difference_in_changes_between_members_as_percent_of_their_mean_size": 8.8}}}]}